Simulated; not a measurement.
{"formula": "MgO", "space_group": "P3m1", "property": "electric field gradients and quadrupole couplings", "method": {"name": "r²SCAN", "program": "dft", "known_error": "In our tests on 74 crystals, 83 quadrupole couplings of various elements lay typically 10% from the measured ones, and within 25% four times in five, though small ones can be far off."}, "notes": ["The gradients are for atoms at rest. Vzz is the tensor's principal value of largest size. A coupling is the size of eQVzz/h, for the isotope's tabulated quadrupole moment Q (Stone, IAEA, INDC(NDS)-0833, 2021). A site's number counts its element's sites in the structure's order.", "The remaining notes are on the crystal's structure and ground state.", "The gap in r²SCAN is typically 20 to 30% too narrow, by our tests."], "structure": {"cell": {"a": 3.256, "c": 15.486}, "sites": [["Mg", "1a", 0, 0, 0], ["Mg", "1a", 0, 0, 0.3318], ["Mg", "1a", 0, 0, 0.6656], ["Mg", "1b", "1/3", "2/3", 0.1662], ["Mg", "1b", "1/3", "2/3", 0.4974], ["Mg", "1c", "2/3", "1/3", 0.8318], ["O", "1a", 0, 0, 0.2043], ["O", "1a", 0, 0, 0.5368], ["O", "1a", 0, 0, 0.8712], ["O", "1b", "1/3", "2/3", 0.0387], ["O", "1b", "1/3", "2/3", 0.3699], ["O", "1c", "2/3", "1/3", 0.7043]], "relaxed_in": "r²SCAN", "starting_structure": "a calculated one from the Alexandria database"}, "values": {"sites": {"Mg1": {"Vzz_1e21_V_per_m2": 0.47, "asymmetry": 0.0, "Vzz_axis": "along c (towards a neighbouring O)", "isotope": "25Mg", "quadrupole_coupling_size_MHz": 2.26, "highest_NQR_line_MHz": 0.677}, "Mg2": {"Vzz_1e21_V_per_m2": 0.29, "asymmetry": 0.0, "Vzz_axis": "along c (towards a neighbouring O)", "isotope": "25Mg", "quadrupole_coupling_size_MHz": 1.38, "highest_NQR_line_MHz": 0.415}, "Mg3": {"Vzz_1e21_V_per_m2": 0.47, "asymmetry": 0.0, "Vzz_axis": "along c (towards a neighbouring O)", "isotope": "25Mg", "quadrupole_coupling_size_MHz": 2.25, "highest_NQR_line_MHz": 0.675}, "Mg4": {"Vzz_1e21_V_per_m2": 0.28, "asymmetry": 0.0, "Vzz_axis": "along c (towards a neighbouring O)", "isotope": "25Mg", "quadrupole_coupling_size_MHz": 1.36, "highest_NQR_line_MHz": 0.409}, "Mg5": {"Vzz_1e21_V_per_m2": 0.24, "asymmetry": 0.0, "Vzz_axis": "along c (towards a neighbouring O)", "isotope": "25Mg", "quadrupole_coupling_size_MHz": 1.15, "highest_NQR_line_MHz": 0.345}, "Mg6": {"Vzz_1e21_V_per_m2": 0.23, "asymmetry": 0.0, "Vzz_axis": "along c (towards a neighbouring O)", "isotope": "25Mg", "quadrupole_coupling_size_MHz": 1.13, "highest_NQR_line_MHz": 0.338}, "O1": {"Vzz_1e21_V_per_m2": -0.042, "asymmetry": 0.0, "isotope": "17O", "quadrupole_coupling_size_MHz": 0.026, "highest_NQR_line_MHz": 0.008}, "O2": {"Vzz_1e21_V_per_m2": 0.21, "asymmetry": 0.0, "isotope": "17O", "quadrupole_coupling_size_MHz": 0.131, "highest_NQR_line_MHz": 0.039}, "O3": {"Vzz_1e21_V_per_m2": 0.21, "asymmetry": 0.0, "isotope": "17O", "quadrupole_coupling_size_MHz": 0.129, "highest_NQR_line_MHz": 0.039}, "O4": {"Vzz_1e21_V_per_m2": -0.44, "asymmetry": 0.0, "isotope": "17O", "quadrupole_coupling_size_MHz": 0.27, "highest_NQR_line_MHz": 0.081}, "O5": {"Vzz_1e21_V_per_m2": -0.038, "asymmetry": 0.0, "isotope": "17O", "quadrupole_coupling_size_MHz": 0.024, "highest_NQR_line_MHz": 0.007}, "O6": {"Vzz_1e21_V_per_m2": -0.43, "asymmetry": 0.0, "isotope": "17O", "quadrupole_coupling_size_MHz": 0.269, "highest_NQR_line_MHz": 0.081}}}, "ground_state": {"method": "r²SCAN", "program": "dft", "energy_above_hull_meV_per_atom": 129, "magnetic_order": "none"}, "notes_on_the_results": {"notes": ["The remaining notes are on the crystal's structure and ground state.", "The crystal lies 129 meV per atom above another structure of this formula, a measured one (COD 9006768) in space group Fm-3m."]}, "run_times": {"this_property": ["r²SCAN single point with electric field gradients (12 atoms, 288 k-points): 10 s on 4 vCPUs (AMD EPYC)."]}}